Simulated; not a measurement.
{"material": "amorphous Sr₀.₆B₀.₄O₀.₇₃N₀.₃₁ on GaSb", "family": "amorphous insulators on silicon, germanium and other cubic channels", "design": {"channel": "GaSb", "host": "Sr", "guest": "B", "share": 0.4, "nitrogen": 0.3}, "what": "one periodic stack of amorphous Sr₀.₆B₀.₄O₀.₇₃N₀.₃₁ and GaSb(001), with two interfaces", "formula": "Ga48Sr51B34N30O69Sb40", "method": "A stack is periodic, with two abrupt interfaces on GaSb(001), and has no native oxide, interlayer, hydrogen or fixed charge. Both of the channel's faces end in Ga. The insulator has just enough extra anions to take the electrons of the faces' cut bonds. The insulator was melted and quenched between the faces by the learned potential PET-MAD, with every mass set to 25 u, under restraints that keep the channel whole, its back bonds free of anions, the anions apart and the film unpolarised. Then r²SCAN relaxed it for up to about eight steps at one k-point, with the channel's inner planes held, and lined up the two sides by the potentials at their atoms. The insulator's edges are medians over 6 cells of the glass alone, which PET-MAD quenched and r²SCAN relaxed. They are from PBE0 with 1/ε∞ of exact exchange, in one snapshot of PET-MAD's zero-point and 300 K vibrations. The channel's edges are HSE06's at r²SCAN's lattice, with the valence edge raised as spin–orbit coupling raises r²SCAN's. The code is our DFT code, but for the channel's lattice and spin–orbit shift and the glass's ε∞, which are VASP's.", "check_against_measurements": {"summary": "This method failed its check, against internal photoemission from one group on 12 channels and photoemission from seven groups on silicon. Between channels, a change in the insulator's conduction edge over the channel's valence edge was 0.68 eV off (root mean square), where 0.5 was allowed and predicting no change gives 0.70. A change of insulator was 0.69 eV off for electrons, against 0.64, and 0.87 for holes, against 0.92. Without silica, both were about twice as far off as predicting no change. Against internal photoemission, the conduction edges of insulators other than silica lay 0.5 eV too low on silicon, on average, and 0.5 eV too high on germanium. Barriers for holes were 0.7 eV too high on average, and Al₂O₃'s and HfO₂'s on silicon 0.9 to 2.3 eV too high. Nine of the alloy channels weren't compared, SiGe among them. The channel's gap, which the barrier for electrons subtracts, is unchecked, as are the density, the permittivity and the bonds.", "properties": {}}, "caveats": ["The potential feels no long-range field, and it sets where the ions near the interface end up, and so the interface's dipole. Melting eight pairs again in r²SCAN moved their mean barriers by up to 0.7 eV, and the standard errors leave that out.", "A stack has a gap if r²SCAN gives it over 0.3 eV at its one k-point. The others are averaged in, and the mean is unsound if they are the majority.", "By our own rule, a cell is partly crystallised if its cations' strongest Bragg peak is over half a perfect crystal's. Glassy ones have 0.15 to 0.4 of it, and some lie between.", "The hybrid's gaps of these glasses can miss those of real films by about 2 eV either way. Silica's is 9.9 eV against a measured 8.9 (Afanas'ev and Stesmans, 2000)."], "this_stack": {"electron_barrier_ev": 1.76, "hole_barrier_ev": 2.616, "r2scan_gap_at_one_k_point_ev": 0.078}, "mean_of_all_stacks": {"electron_barrier_ev": 1.733, "hole_barrier_ev": 2.643, "percent_with_a_gap": 80.0}, "partly_crystallised": false, "strongest_bragg_peak_of_the_cations": 0.079, "mean_atom_of_the_channel_faces": {"bonds_to_insulator_anions": 1.688, "bonds_to_insulator_cations": 0.125, "bonds_along_the_face": 0.0, "share_with_under_four_bonds": 0.312}, "largest_force_left_ev_angstrom": 1.324, "quench_ps": 14.1, "structure_from_learned_potential": {"lattice_angstrom": [[12.272, 0.0, 0.0], [0.0, 12.272, 0.0], [0.0, 0.0, 37.995]], "sites_fractional": [["Ga", 0.0403, 0.0305, 0.3936], ["Ga", 0.2165, 0.2165, 0.4076], ["Ga", 0.9888, 0.4733, 0.4051], ["Ga", 0.2828, 0.7563, 0.4055], ["Ga", 0.4665, 0.9619, 0.415], ["Ga", 0.7798, 0.2913, 0.4039], ["Ga", 0.5411, 0.5196, 0.4112], ["Ga", 0.7119, 0.7052, 0.3944], ["Sb", 0.1271, 0.367, 0.3652], ["Sb", 0.3708, 0.1109, 0.3677], ["Sb", 0.1298, 0.8597, 0.3653], ["Sb", 0.3881, 0.6147, 0.3667], ["Sb", 0.6263, 0.3777, 0.3643], ["Sb", 0.8724, 0.1288, 0.3657], ["Sb", 0.6155, 0.8778, 0.3683], ["Sb", 0.8805, 0.6164, 0.3641], ["Ga", 0.9998, 0.2495, 0.323], ["Ga", 0.2479, 0.9961, 0.3235], ["Ga", 0.9974, 0.7474, 0.3229], ["Ga", 0.2529, 0.4991, 0.3248], ["Ga", 0.4949, 0.2442, 0.3248], ["Ga", 0.7471, 0.9976, 0.3247], ["Ga", 0.4981, 0.749, 0.3241], ["Ga", 0.7501, 0.4994, 0.3222], ["Sb", 0.125, 0.125, 0.2826], ["Sb", 0.375, 0.375, 0.2826], ["Sb", 0.125, 0.625, 0.2826], ["Sb", 0.375, 0.875, 0.2826], ["Sb", 0.625, 0.125, 0.2826], ["Sb", 0.875, 0.375, 0.2826], ["Sb", 0.625, 0.625, 0.2826], ["Sb", 0.875, 0.875, 0.2826], ["Ga", 0.0, 0.0, 0.2422], ["Ga", 0.25, 0.25, 0.2422], ["Ga", 0.0, 0.5, 0.2422], ["Ga", 0.25, 0.75, 0.2422], ["Ga", 0.5, 0.0, 0.2422], ["Ga", 0.75, 0.25, 0.2422], ["Ga", 0.5, 0.5, 0.2422], ["Ga", 0.75, 0.75, 0.2422], ["Sb", 0.125, 0.375, 0.2019], ["Sb", 0.375, 0.125, 0.2019], ["Sb", 0.125, 0.875, 0.2019], ["Sb", 0.375, 0.625, 0.2019], ["Sb", 0.625, 0.375, 0.2019], ["Sb", 0.875, 0.125, 0.2019], ["Sb", 0.625, 0.875, 0.2019], ["Sb", 0.875, 0.625, 0.2019], ["Ga", 0.0, 0.25, 0.1615], ["Ga", 0.25, 0.0, 0.1615], ["Ga", 0.0, 0.75, 0.1615], ["Ga", 0.25, 0.5, 0.1615], ["Ga", 0.5, 0.25, 0.1615], ["Ga", 0.75, 0.0, 0.1615], ["Ga", 0.5, 0.75, 0.1615], ["Ga", 0.75, 0.5, 0.1615], ["Sb", 0.125, 0.125, 0.1211], ["Sb", 0.375, 0.375, 0.1211], ["Sb", 0.125, 0.625, 0.1211], ["Sb", 0.375, 0.875, 0.1211], ["Sb", 0.625, 0.125, 0.1211], ["Sb", 0.875, 0.375, 0.1211], ["Sb", 0.625, 0.625, 0.1211], ["Sb", 0.875, 0.875, 0.1211], ["Ga", 0.0061, 0.9941, 0.081], ["Ga", 0.2537, 0.2442, 0.0811], ["Ga", 0.0008, 0.5001, 0.0836], ["Ga", 0.2573, 0.7436, 0.0816], ["Ga", 0.4949, 0.0091, 0.0796], ["Ga", 0.7397, 0.2592, 0.0803], ["Ga", 0.5022, 0.4995, 0.0794], ["Ga", 0.7511, 0.7505, 0.0824], ["Sb", 0.1315, 0.3804, 0.0454], ["Sb", 0.3707, 0.1308, 0.0339], ["Sb", 0.1482, 0.8768, 0.038], ["Sb", 0.3787, 0.6256, 0.0385], ["Sb", 0.6169, 0.3766, 0.0332], ["Sb", 0.8742, 0.1277, 0.0428], ["Sb", 0.6266, 0.8781, 0.0418], ["Sb", 0.8996, 0.6428, 0.0436], ["Ga", 0.9978, 0.2664, 0.0086], ["Ga", 0.2947, 0.9696, 0.9897], ["Ga", 0.0855, 0.6954, 0.0073], ["Ga", 0.2389, 0.5029, 0.9997], ["Ga", 0.4389, 0.2824, 0.9861], ["Ga", 0.7692, 0.9854, 0.0056], ["Ga", 0.4915, 0.7716, 0.001], ["Ga", 0.7627, 0.5239, 0.0108], ["N", 0.5553, 0.736, 0.745], ["O", 0.2318, 0.697, 0.5477], ["O", 0.8848, 0.3006, 0.6926], ["N", 0.0636, 0.6139, 0.6163], ["Sr", 0.7298, 0.7753, 0.9375], ["N", 0.372, 0.5286, 0.9181], ["N", 0.0433, 0.5445, 0.4468], ["O", 0.4714, 0.7525, 0.8731], ["B", 0.7532, 0.7972, 0.6053], ["O", 0.638, 0.6651, 0.8194], ["O", 0.8265, 0.0674, 0.5069], ["Sr", 0.7788, 0.6497, 0.6817], ["O", 0.5953, 0.8872, 0.8978], ["B", 0.2651, 0.8934, 0.8624], ["B", 0.447, 0.1222, 0.6571], ["Sr", 0.1518, 0.8804, 0.781], ["O", 0.673, 0.0209, 0.692], ["O", 0.7796, 0.3373, 0.6044], ["N", 0.3324, 0.3978, 0.9731], ["N", 0.0244, 0.3953, 0.5676], ["O", 0.5167, 0.911, 0.8403], ["O", 0.3981, 0.5325, 0.6048], ["N", 0.5, 0.2157, 0.6596], ["B", 0.2558, 0.6269, 0.8123], ["N", 0.2185, 0.6904, 0.7862], ["Sr", 0.2788, 0.6646, 0.7255], ["O", 0.7099, 0.1673, 0.5798], ["O", 0.583, 0.3563, 0.9179], ["Sr", 0.6428, 0.0381, 0.6266], ["B", 0.0417, 0.2894, 0.9495], ["Sr", 0.3828, 0.8333, 0.5491], ["Sr", 0.9655, 0.294, 0.6359], ["Sr", 0.2735, 0.0285, 0.4684], ["Sr", 0.2017, 0.5169, 0.5732], ["O", 0.7143, 0.2256, 0.4438], ["N", 0.2484, 0.0295, 0.7488], ["B", 0.5668, 0.2413, 0.9227], ["O", 0.2849, 0.2197, 0.7692], ["N", 0.031, 0.4346, 0.7677], ["B", 0.1838, 0.2091, 0.6626], ["O", 0.3377, 0.8621, 0.7312], ["Sr", 0.8261, 0.3591, 0.7482], ["O", 0.062, 0.9154, 0.9186], ["B", 0.3742, 0.3142, 0.5627], ["B", 0.4656, 0.1114, 0.5528], ["Sr", 0.6793, 0.3146, 0.8142], ["Sr", 0.949, 0.1275, 0.797], ["O", 0.2918, 0.9066, 0.6153], ["B", 0.1541, 0.1542, 0.8593], ["O", 0.7472, 0.8951, 0.5933], ["Sr", 0.664, 0.0301, 0.8475], ["B", 0.2481, 0.3469, 0.4647], ["Sr", 0.4009, 0.2841, 0.7216], ["N", 0.5284, 0.596, 0.5604], ["Sr", 0.8551, 0.0961, 0.6967], ["Sr", 0.0211, 0.0055, 0.9722], ["B", 0.9166, 0.8488, 0.8209], ["N", 0.1128, 0.1393, 0.6481], ["Sr", 0.9453, 0.3106, 0.8711], ["N", 0.6403, 0.1676, 0.9052], ["O", 0.9859, 0.37, 0.5045], ["Sr", 0.9135, 0.9786, 0.8823], ["O", 0.9546, 0.3416, 0.9664], ["N", 0.2394, 0.8699, 0.895], ["O", 0.0902, 0.7747, 0.7264], ["N", 0.6214, 0.7213, 0.7215], ["Sr", 0.4892, 0.2501, 0.4405], ["Sr", 0.1331, 0.796, 0.5947], ["O", 0.3584, 0.4813, 0.7354], ["N", 0.3635, 0.8605, 0.4322], ["O", 0.9879, 0.5518, 0.5289], ["Sr", 0.5734, 0.523, 0.9532], ["O", 0.862, 0.7756, 0.8928], ["O", 0.1174, 0.1094, 0.4258], ["N", 0.2472, 0.28, 0.6796], ["O", 0.0278, 0.1852, 0.5635], ["Sr", 0.8915, 0.022, 0.5627], ["Sr", 0.2649, 0.1927, 0.9289], ["O", 0.811, 0.1589, 0.7569], ["O", 0.4697, 0.8434, 0.6355], ["O", 0.9074, 0.3277, 0.8079], ["O", 0.1336, 0.9007, 0.4947], ["B", 0.5282, 0.8493, 0.8708], ["Sr", 0.4035, 0.5603, 0.4924], ["N", 0.4337, 0.4131, 0.5525], ["N", 0.4014, 0.0221, 0.6549], ["O", 0.6519, 0.6143, 0.4262], ["B", 0.3517, 0.4601, 0.9435], ["Sr", 0.5633, 0.0196, 0.9441], ["O", 0.7229, 0.5523, 0.538], ["O", 0.2604, 0.9888, 0.5325], ["O", 0.2873, 0.9101, 0.83], ["Sr", 0.6412, 0.0337, 0.495], ["N", 0.7414, 0.333, 0.879], ["Sr", 0.0758, 0.3274, 0.7156], ["B", 0.057, 0.5468, 0.6431], ["B", 0.6276, 0.5779, 0.5482], ["O", 0.508, 0.0166, 0.5485], ["O", 0.9966, 0.5537, 0.886], ["O", 0.8058, 0.1649, 0.6337], ["O", 0.4864, 0.0511, 0.4527], ["O", 0.5765, 0.4844, 0.8062], ["Sr", 0.441, 0.7818, 0.8018], ["O", 0.0843, 0.945, 0.5552], ["B", 0.0282, 0.288, 0.5622], ["O", 0.0898, 0.3248, 0.92], ["O", 0.9113, 0.7372, 0.8138], ["Sr", 0.6236, 0.1266, 0.7478], ["N", 0.2575, 0.1761, 0.8638], ["Sr", 0.8146, 0.6152, 0.8597], ["B", 0.3652, 0.7818, 0.4613], ["Sr", 0.1942, 0.9842, 0.6853], ["O", 0.4126, 0.8826, 0.9778], ["O", 0.8071, 0.9525, 0.9614], ["N", 0.975, 0.8919, 0.6893], ["O", 0.0497, 0.1324, 0.8575], ["O", 0.7605, 0.3339, 0.4949], ["B", 0.9876, 0.8001, 0.7143], ["O", 0.7661, 0.5694, 0.9655], ["Sr", 0.8777, 0.5526, 0.5849], ["O", 0.2762, 0.3172, 0.5808], ["Sr", 0.2122, 0.1006, 0.586], ["N", 0.1375, 0.597, 0.9762], ["Sr", 0.9593, 0.5303, 0.9461], ["B", 0.3484, 0.9689, 0.7454], ["N", 0.2795, 0.251, 0.4532], ["O", 0.0443, 0.475, 0.6675], ["Sr", 0.7529, 0.7663, 0.7757], ["B", 0.4488, 0.5094, 0.5729], ["Sr", 0.8492, 0.4981, 0.4781], ["B", 0.6508, 0.5673, 0.8012], ["B", 0.0084, 0.3839, 0.8007], ["O", 0.1007, 0.16, 0.7566], ["O", 0.4263, 0.7749, 0.4906], ["N", 0.2954, 0.5576, 0.8357], ["N", 0.4255, 0.2073, 0.5589], ["B", 0.9727, 0.895, 0.6546], ["N", 0.2165, 0.9986, 0.9493], ["Sr", 0.92, 0.2033, 0.4772], ["B", 0.3881, 0.9214, 0.6336], ["B", 0.6921, 0.2662, 0.4776], ["O", 0.8843, 0.3781, 0.4254], ["B", 0.6661, 0.4021, 0.8958], ["Sr", 0.2405, 0.4108, 0.7875], ["O", 0.8985, 0.7425, 0.7269], ["Sr", 0.3726, 0.74, 0.928], ["O", 0.8271, 0.9167, 0.8183], ["O", 0.0771, 0.1986, 0.9688], ["N", 0.7538, 0.6975, 0.6183], ["Sr", 0.1216, 0.7075, 0.4953], ["Sr", 0.5465, 0.65, 0.6289], ["O", 0.4885, 0.4511, 0.4495], ["Sr", 0.6352, 0.3223, 0.5478], ["O", 0.5991, 0.2278, 0.4934], ["Sr", 0.1768, 0.4629, 0.8792], ["Sr", 0.0161, 0.6305, 0.7702], ["Sr", 0.3893, 0.0996, 0.8152], ["O", 0.9786, 0.9044, 0.6217], ["Sr", 0.5222, 0.9041, 0.6991], ["B", 0.2114, 0.1388, 0.7582], ["O", 0.0833, 0.3813, 0.8287], ["B", 0.7661, 0.2242, 0.6049], ["O", 0.7371, 0.5541, 0.7778], ["O", 0.5757, 0.1578, 0.811], ["Sr", 0.6815, 0.3297, 0.6699], ["O", 0.5482, 0.7128, 0.9608], ["Sr", 0.3696, 0.3573, 0.6356], ["B", 0.0012, 0.4401, 0.5312], ["B", 0.1745, 0.9305, 0.9218], ["O", 0.2842, 0.6989, 0.455], ["O", 0.4513, 0.003, 0.7552], ["O", 0.661, 0.5144, 0.8932], ["O", 0.0157, 0.8924, 0.8309], ["N", 0.4792, 0.2058, 0.946], ["B", 0.7303, 0.216, 0.8864], ["Sr", 0.5567, 0.507, 0.7359], ["O", 0.8116, 0.1486, 0.8713], ["Sr", 0.4871, 0.5589, 0.8603], ["N", 0.2158, 0.4468, 0.4757], ["B", 0.1266, 0.4916, 0.4602], ["B", 0.1557, 0.9436, 0.5271], ["O", 0.6312, 0.5244, 0.6737], ["O", 0.6168, 0.3224, 0.7336], ["Sr", 0.049, 0.7449, 0.8785]]}, "structure_after_r2scan": {"lattice_angstrom": [[12.272, 0.0, 0.0], [0.0, 12.272, 0.0], [0.0, 0.0, 37.995]], "sites_fractional": [["Ga", 0.0368, 0.0277, 0.3933], ["Ga", 0.2128, 0.2091, 0.4058], ["Ga", 0.9803, 0.4702, 0.4042], ["Ga", 0.279, 0.7598, 0.4033], ["Ga", 0.4637, 0.9621, 0.4167], ["Ga", 0.7746, 0.2864, 0.4031], ["Ga", 0.5406, 0.5147, 0.4117], ["Ga", 0.7045, 0.6904, 0.3931], ["Sb", 0.125, 0.3652, 0.3657], ["Sb", 0.3694, 0.1084, 0.367], ["Sb", 0.1247, 0.8589, 0.3644], ["Sb", 0.3877, 0.6147, 0.3673], ["Sb", 0.6224, 0.374, 0.3635], ["Sb", 0.87, 0.1256, 0.3658], ["Sb", 0.6157, 0.8729, 0.3715], ["Sb", 0.8784, 0.614, 0.363], ["Ga", 0.9976, 0.2476, 0.3232], ["Ga", 0.2456, 0.9937, 0.3229], ["Ga", 0.9947, 0.7455, 0.3221], ["Ga", 0.2515, 0.4981, 0.3251], ["Ga", 0.4918, 0.2408, 0.3243], ["Ga", 0.7431, 0.993, 0.3254], ["Ga", 0.4986, 0.7496, 0.3247], ["Ga", 0.747, 0.4968, 0.3218], ["Sb", 0.125, 0.125, 0.2826], ["Sb", 0.375, 0.375, 0.2826], ["Sb", 0.125, 0.625, 0.2826], ["Sb", 0.375, 0.875, 0.2826], ["Sb", 0.625, 0.125, 0.2826], ["Sb", 0.875, 0.375, 0.2826], ["Sb", 0.625, 0.625, 0.2826], ["Sb", 0.875, 0.875, 0.2826], ["Ga", 0.0, 0.0, 0.2422], ["Ga", 0.25, 0.25, 0.2422], ["Ga", 0.0, 0.5, 0.2422], ["Ga", 0.25, 0.75, 0.2422], ["Ga", 0.5, 0.0, 0.2422], ["Ga", 0.75, 0.25, 0.2422], ["Ga", 0.5, 0.5, 0.2422], ["Ga", 0.75, 0.75, 0.2422], ["Sb", 0.125, 0.375, 0.2019], ["Sb", 0.375, 0.125, 0.2019], ["Sb", 0.125, 0.875, 0.2019], ["Sb", 0.375, 0.625, 0.2019], ["Sb", 0.625, 0.375, 0.2019], ["Sb", 0.875, 0.125, 0.2019], ["Sb", 0.625, 0.875, 0.2019], ["Sb", 0.875, 0.625, 0.2019], ["Ga", 0.0, 0.25, 0.1615], ["Ga", 0.25, 0.0, 0.1615], ["Ga", 0.0, 0.75, 0.1615], ["Ga", 0.25, 0.5, 0.1615], ["Ga", 0.5, 0.25, 0.1615], ["Ga", 0.75, 0.0, 0.1615], ["Ga", 0.5, 0.75, 0.1615], ["Ga", 0.75, 0.5, 0.1615], ["Sb", 0.125, 0.125, 0.1211], ["Sb", 0.375, 0.375, 0.1211], ["Sb", 0.125, 0.625, 0.1211], ["Sb", 0.375, 0.875, 0.1211], ["Sb", 0.625, 0.125, 0.1211], ["Sb", 0.875, 0.375, 0.1211], ["Sb", 0.625, 0.625, 0.1211], ["Sb", 0.875, 0.875, 0.1211], ["Ga", 0.0035, 0.9981, 0.0799], ["Ga", 0.2558, 0.2413, 0.0804], ["Ga", 0.0062, 0.495, 0.0826], ["Ga", 0.262, 0.7405, 0.0815], ["Ga", 0.5035, 0.0024, 0.077], ["Ga", 0.7445, 0.2534, 0.079], ["Ga", 0.5034, 0.4993, 0.0787], ["Ga", 0.7482, 0.751, 0.0819], ["Sb", 0.1386, 0.379, 0.0434], ["Sb", 0.3754, 0.1326, 0.0326], ["Sb", 0.1513, 0.8764, 0.0394], ["Sb", 0.3842, 0.6278, 0.0375], ["Sb", 0.6149, 0.3739, 0.0317], ["Sb", 0.8679, 0.1178, 0.0404], ["Sb", 0.6466, 0.8837, 0.0395], ["Sb", 0.8964, 0.6372, 0.0433], ["Ga", 0.996, 0.2616, 0.0101], ["Ga", 0.2921, 0.9693, 0.9894], ["Ga", 0.081, 0.6962, 0.0088], ["Ga", 0.2416, 0.5106, 0.9979], ["Ga", 0.4354, 0.2905, 0.9836], ["Ga", 0.7426, 0.0236, 0.9884], ["Ga", 0.5012, 0.7801, 0.0006], ["Ga", 0.7648, 0.5156, 0.0077], ["N", 0.5225, 0.7336, 0.7418], ["O", 0.1981, 0.6946, 0.5443], ["O", 0.8413, 0.2819, 0.685], ["N", 0.0361, 0.6092, 0.6143], ["Sr", 0.7537, 0.7761, 0.9494], ["N", 0.372, 0.5386, 0.9125], ["N", 0.0279, 0.5422, 0.4469], ["O", 0.4475, 0.7438, 0.8576], ["B", 0.7159, 0.788, 0.6028], ["O", 0.6625, 0.6327, 0.8162], ["O", 0.8025, 0.0617, 0.5092], ["Sr", 0.7363, 0.6338, 0.6839], ["O", 0.5374, 0.8865, 0.8905], ["B", 0.2462, 0.8992, 0.8578], ["B", 0.4056, 0.1186, 0.6503], ["Sr", 0.1103, 0.8701, 0.7781], ["O", 0.6357, 0.0185, 0.686], ["O", 0.7313, 0.3166, 0.5998], ["N", 0.3324, 0.4108, 0.9686], ["N", 0.9831, 0.3982, 0.5672], ["O", 0.4912, 0.9102, 0.8292], ["O", 0.3573, 0.5368, 0.6035], ["N", 0.4543, 0.2145, 0.6509], ["B", 0.239, 0.6085, 0.8069], ["N", 0.189, 0.6826, 0.7862], ["Sr", 0.2345, 0.6528, 0.7236], ["O", 0.6545, 0.1554, 0.5725], ["O", 0.579, 0.3558, 0.92], ["Sr", 0.5959, 0.0194, 0.6201], ["B", 0.028, 0.2972, 0.9499], ["Sr", 0.3567, 0.8231, 0.5516], ["Sr", 0.9221, 0.2828, 0.6275], ["Sr", 0.2651, 0.0274, 0.469], ["Sr", 0.169, 0.5151, 0.5699], ["O", 0.7033, 0.2321, 0.4434], ["N", 0.2046, 0.0172, 0.7427], ["B", 0.5523, 0.2417, 0.9211], ["O", 0.2527, 0.202, 0.7656], ["N", 0.9931, 0.4206, 0.7609], ["B", 0.1409, 0.1954, 0.6559], ["O", 0.3005, 0.8523, 0.7271], ["Sr", 0.7868, 0.3438, 0.7427], ["O", 0.0636, 0.9253, 0.917], ["B", 0.3412, 0.3207, 0.5606], ["B", 0.4255, 0.116, 0.556], ["Sr", 0.6691, 0.2953, 0.8163], ["Sr", 0.9152, 0.1138, 0.7971], ["O", 0.2539, 0.8865, 0.617], ["B", 0.1373, 0.1667, 0.8568], ["O", 0.7087, 0.881, 0.5871], ["Sr", 0.6384, 0.0216, 0.8467], ["B", 0.2362, 0.3417, 0.4629], ["Sr", 0.3674, 0.2616, 0.7171], ["N", 0.4857, 0.6074, 0.5597], ["Sr", 0.8194, 0.081, 0.6914], ["Sr", 0.0262, 0.0068, 0.9739], ["B", 0.8859, 0.8583, 0.8189], ["N", 0.0706, 0.13, 0.6389], ["Sr", 0.928, 0.3091, 0.8681], ["N", 0.6187, 0.1656, 0.9013], ["O", 0.9764, 0.3677, 0.507], ["Sr", 0.8923, 0.9824, 0.8916], ["O", 0.9472, 0.3462, 0.9704], ["N", 0.2369, 0.8769, 0.8914], ["O", 0.0524, 0.7529, 0.7245], ["N", 0.5745, 0.7057, 0.7148], ["Sr", 0.4815, 0.2481, 0.4398], ["Sr", 0.0989, 0.7922, 0.5915], ["O", 0.3209, 0.4646, 0.7261], ["N", 0.3557, 0.8618, 0.4315], ["O", 0.9425, 0.5554, 0.5269], ["Sr", 0.5695, 0.5314, 0.9508], ["O", 0.8481, 0.786, 0.8945], ["O", 0.117, 0.1029, 0.4249], ["N", 0.2045, 0.2576, 0.676], ["O", 0.0033, 0.1942, 0.5495], ["Sr", 0.8669, 0.0156, 0.5653], ["Sr", 0.2528, 0.2008, 0.9271], ["O", 0.7835, 0.1453, 0.752], ["O", 0.4432, 0.8441, 0.6291], ["O", 0.8748, 0.3196, 0.8042], ["O", 0.1115, 0.9067, 0.4918], ["B", 0.4934, 0.8464, 0.8594], ["Sr", 0.382, 0.5594, 0.4905], ["N", 0.3977, 0.4214, 0.5505], ["N", 0.365, 0.0164, 0.6502], ["O", 0.6606, 0.5984, 0.4277], ["B", 0.3497, 0.4717, 0.9384], ["Sr", 0.5254, 0.019, 0.9397], ["O", 0.6802, 0.5516, 0.54], ["O", 0.2366, 0.9839, 0.5324], ["O", 0.2537, 0.9159, 0.8246], ["Sr", 0.6155, 0.0446, 0.5067], ["N", 0.7295, 0.3297, 0.8789], ["Sr", 0.0324, 0.308, 0.7102], ["B", 0.0235, 0.5352, 0.6389], ["B", 0.5863, 0.5843, 0.5492], ["O", 0.4648, 0.0189, 0.5581], ["O", 0.9945, 0.5702, 0.884], ["O", 0.782, 0.1354, 0.6188], ["O", 0.4794, 0.0494, 0.4549], ["O", 0.5915, 0.4638, 0.796], ["Sr", 0.3956, 0.7913, 0.7914], ["O", 0.0567, 0.946, 0.5524], ["B", 0.9944, 0.2983, 0.5507], ["O", 0.0645, 0.3407, 0.9194], ["O", 0.8922, 0.7464, 0.8117], ["Sr", 0.5941, 0.1149, 0.7457], ["N", 0.2396, 0.1959, 0.8606], ["Sr", 0.8009, 0.6239, 0.8632], ["B", 0.3494, 0.7847, 0.4609], ["Sr", 0.1606, 0.9769, 0.6786], ["O", 0.4084, 0.8799, 0.9776], ["O", 0.8453, 0.9537, 0.9575], ["N", 0.9535, 0.878, 0.6851], ["O", 0.0345, 0.141, 0.8552], ["O", 0.7497, 0.3343, 0.4959], ["B", 0.9543, 0.788, 0.7113], ["O", 0.7686, 0.5701, 0.9635], ["Sr", 0.8434, 0.5611, 0.5839], ["O", 0.2462, 0.3205, 0.5803], ["Sr", 0.1779, 0.1123, 0.5798], ["N", 0.1323, 0.5996, 0.977], ["Sr", 0.9665, 0.5279, 0.9446], ["B", 0.3071, 0.9612, 0.74], ["N", 0.2729, 0.2476, 0.4514], ["O", 0.0042, 0.4568, 0.6606], ["Sr", 0.722, 0.7671, 0.7738], ["B", 0.4095, 0.5167, 0.5719], ["Sr", 0.8235, 0.4998, 0.4733], ["B", 0.6633, 0.5496, 0.7917], ["B", 0.9724, 0.3786, 0.7953], ["O", 0.0647, 0.1525, 0.7546], ["O", 0.4029, 0.7774, 0.4916], ["N", 0.2893, 0.5302, 0.8247], ["N", 0.3891, 0.2147, 0.5522], ["B", 0.9375, 0.8771, 0.6508], ["N", 0.2248, 0.0015, 0.9469], ["Sr", 0.9028, 0.1935, 0.4816], ["B", 0.3542, 0.9136, 0.6307], ["B", 0.6808, 0.2699, 0.4776], ["O", 0.8758, 0.3768, 0.4238], ["B", 0.6559, 0.4003, 0.8959], ["Sr", 0.2021, 0.3918, 0.7814], ["O", 0.8592, 0.7432, 0.7238], ["Sr", 0.3915, 0.7545, 0.9207], ["O", 0.7911, 0.9165, 0.8135], ["O", 0.0707, 0.2039, 0.9657], ["N", 0.7174, 0.692, 0.6185], ["Sr", 0.1008, 0.7138, 0.49], ["Sr", 0.5132, 0.6459, 0.6296], ["O", 0.4803, 0.4514, 0.4496], ["Sr", 0.599, 0.3306, 0.5466], ["O", 0.5855, 0.234, 0.4924], ["Sr", 0.1631, 0.4645, 0.8725], ["Sr", 0.9645, 0.6154, 0.7682], ["Sr", 0.3654, 0.0975, 0.8121], ["O", 0.933, 0.8838, 0.6176], ["Sr", 0.4897, 0.8938, 0.6965], ["B", 0.174, 0.1262, 0.7545], ["O", 0.0473, 0.3912, 0.8234], ["B", 0.7232, 0.2036, 0.5964], ["O", 0.7315, 0.5552, 0.7622], ["O", 0.5531, 0.1478, 0.8077], ["Sr", 0.6366, 0.3141, 0.6643], ["O", 0.5583, 0.7243, 0.9592], ["Sr", 0.3234, 0.3671, 0.638], ["B", 0.9667, 0.448, 0.5314], ["B", 0.1756, 0.9374, 0.9196], ["O", 0.2692, 0.7022, 0.4525], ["O", 0.4092, 0.0005, 0.7492], ["O", 0.6477, 0.5114, 0.891], ["O", 0.9801, 0.9111, 0.8293], ["N", 0.4613, 0.2102, 0.9429], ["B", 0.7128, 0.2124, 0.8845], ["Sr", 0.5207, 0.4955, 0.7323], ["O", 0.7894, 0.1455, 0.8664], ["Sr", 0.4823, 0.5516, 0.8505], ["N", 0.2007, 0.4406, 0.4739], ["B", 0.1096, 0.4854, 0.4597], ["B", 0.1314, 0.9439, 0.5251], ["O", 0.5917, 0.5065, 0.6689], ["O", 0.575, 0.3036, 0.7258], ["Sr", 0.0361, 0.7603, 0.8752]]}, "definitions": "The barrier for holes is the channel's valence edge less the insulator's, and that for electrons is the insulator's conduction edge less the channel's. By our own rule, the glass's valence edge passes over one filled level for every 20 anions, which in oxides usually puts it 0.2 to 0.7 eV under the highest, and with nitrogen can put it further. Its conduction edge passes over up to as many empty levels that are spread over fewer than ten atoms.", "run_times": ["r²SCAN and HSE06 on the channel's crystal in our DFT code (8 atoms): 64 s on 16 vCPUs (AMD EPYC).", "melt, quench and vibrations of the glass with PET-MAD, 6 runs (117 atoms): 957 to 3,078 s each on 4 vCPUs (AMD EPYC, Intel Xeon).", "r²SCAN relaxation of the glass in our DFT code, 6 runs (117 atoms): 251 to 1,300 s each on 16 vCPUs (AMD EPYC, Intel Xeon).", "levels of the glass in our DFT code, once with HSE06 and twice with dielectric-dependent PBE0, 6 runs (117 atoms): 230 to 487 s each on 16 vCPUs (AMD EPYC, Intel Xeon).", "melt and quench of the insulator on the channel with PET-MAD, 10 runs (272 atoms): 615 to 1,948 s each on 16 vCPUs (AMD EPYC, Intel Xeon).", "r²SCAN relaxation of the stack in our DFT code, 10 runs (272 atoms): 519 to 1,166 s each on 16 vCPUs (AMD EPYC, Intel Xeon)."]}